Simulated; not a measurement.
{"formula": "Sc6RuSn2", "space_group": "P-62m", "property": "orbital make-up of the electronic states", "method": {"name": "r²SCAN, with Löwdin's projections of the states", "program": "our DFT code", "known_error": "In our tests on 61 crystals, our DFT code and VASP agreed within 0.05 eV on a centre and 1 point on a share nine times in ten, but another choice of orbitals often changes a share by 10 to 60% of itself, and typically moves a centre by 0.1 eV, or by 0.3 for an early metal's d and 0.7 for a metal's p."}, "notes": ["Our DFT code projects the states on free atoms' orbitals, made orthogonal by Löwdin's method, and our own script averages over energy, so counts and shares are approximate.", "A shell's centre is the mean energy of the middle 80% of its filled states, over all its element's atoms, and its marks are the means around their 10% and 90% points. Its count includes its share of the bonds, so a formally empty shell has one too.", "Energies are from the Fermi level, and states are counted down to −12 eV, or −17 for Sc 3d, Sn 5s and Sn 5p. A shell may have gaps between its marks, so its centre is a mean and needn't be a level. Weight in a distant band can pull a mark far out, and the centre too.", "Densities of states are of both spins, and are converged to about 5%, except beside narrow peaks and in dips. Those at the Fermi level are averaged over about 0.1 eV, so beside a steep edge they take in its tail.", "The rest of the states lies in shells that aren't named, such as most elements' outer s, or in no orbital, as between the atoms. Most metals' empty p shells aren't projected on, so their neighbours' counts and shares take in part of that weight.", "The d shell of Sc is wide enough to take in part of the neighbours' states, so its weight in the filled states and at the Fermi level can be too high.", "These states are calculated without spin–orbit coupling, which would split Sn 5p."], "caution": "The crystal's structure or ground state is in some doubt; see the notes after the results.", "structure": {"cell": {"a": 7.662, "c": 3.987}, "sites": [["Sc", "3f", 0.3982, 0, 0], ["Sc", "3g", 0.7622, 0, 0.5], ["Ru", "1a", 0, 0, 0], ["Sn", "2d", "1/3", "2/3", 0.5]], "relaxed_in": "r²SCAN", "starting_structure": "a calculated one from the Alexandria database"}, "values": {"filled_shells": {"Sc 3d": {"electrons_per_atom": 1.8, "centre_eV": -1.53, "lower_mark_eV": -3.7, "upper_mark_eV": -0.2}, "Ru 4d": {"electrons_per_atom": 7.5, "centre_eV": -2.31, "lower_mark_eV": -3.0, "upper_mark_eV": -1.8}, "Sn 5s": {"electrons_per_atom": 1.4, "centre_eV": -7.67, "lower_mark_eV": -8.4, "upper_mark_eV": -5.2}, "Sn 5p": {"electrons_per_atom": 3.5, "centre_eV": -2.28, "lower_mark_eV": -3.9, "upper_mark_eV": -0.7}}, "states_at_the_fermi_level_per_eV_per_atom": 0.45, "mean_states_per_eV_per_atom_in_ranges_from_the_fermi_level": {"−1.5 to 0 eV": 0.64, "−0.3 to 0 eV": 0.7, "0 to 0.3 eV": 0.82, "0 to 1.5 eV": 1.01}, "shares_at_the_fermi_level_percent": {"Sc 3d": 75, "Sn 5p": 10, "Ru 4d": 4, "the rest": 11}, "states_at_the_fermi_level_per_eV_per_atom_of_its_element": {"Sc 3d": 0.51, "Ru 4d": 0.15, "Sn 5s": 0.009, "Sn 5p": 0.2}}, "ground_state": {"method": "r²SCAN", "program": "our DFT code", "energy_above_hull_meV_per_atom": 32, "magnetic_order": "ferromagnetic"}, "notes_on_the_results": {"notes": ["Within 1.5 eV of the Fermi level the density of states, per eV and atom and averaged over about 0.1 eV, is highest (1.48) at +0.70 eV. It stays above half of that from +0.12 to +1.28 eV. Within 1.5 eV of the Fermi level it is lowest (0.17) at −1.20 eV.", "The remaining notes are on the crystal's structure and ground state.", "DFT often gives a metal weak moments that the real one lacks, so this one's may not be real."]}, "run_times": {"this_property": ["Our DFT code, r²SCAN single point with density of states (9 atoms, 324 k-points, 1,700-point k-mesh for the density of states, spin-polarised): 63 s on 16 vCPUs (AMD EPYC)."]}}